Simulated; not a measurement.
{"formula": "Y2Au3Al4Sn", "space_group": "P-4m2", "property": "Mössbauer parameters", "of": {"nucleus": "197Au"}, "method": {"name": "r²SCAN", "program": "dft", "known_error": "Those of linear gold(I) were 11 to 38% too small, and those of square-planar gold(III) up to 1.9 mm/s off, most of all where the measured one is near zero."}, "notes": ["Spin–orbit coupling is left out, which can move the gradients at and beside Au and Sn. In our tests it moved some heavy elements' by next to nothing, and Bi's in Bi₂Se₃ by over half.", "The line was fitted to shifts from −1.47 to +2.45 mm/s, so one outside that range may be further off."], "caution": "Some of these results are doubtful; see the notes after them.", "structure": {"cell": {"a": 4.283, "c": 10.959}, "sites": [["Y", "2g", 0, 0.5, 0.2573], ["Au", "1a", 0, 0, 0], ["Au", "2g", 0, 0.5, 0.6299], ["Al", "1c", 0.5, 0.5, 0.5], ["Al", "1d", 0, 0, 0.5], ["Al", "2g", 0, 0.5, 0.8502], ["Sn", "1b", 0.5, 0.5, 0]], "relaxed_in": "r²SCAN", "starting_structure": "a guess, made by putting other elements into a known structure and scaling its cell"}, "values": {"sites": {"Au1": {"isomer_shift_mm_per_s": null, "quadrupole_splitting_mm_per_s": -2.03, "Vzz_1e21_V_per_m2": -19.1, "asymmetry": 0, "Vzz_axis": "along c"}, "Au2": {"isomer_shift_mm_per_s": null, "quadrupole_splitting_mm_per_s": 0.38, "Vzz_1e21_V_per_m2": 3.52, "asymmetry": 0.42, "Vzz_axis": "along c (towards a neighbouring Al)"}}}, "ground_state": {"method": "r²SCAN", "program": "dft", "energy_above_hull_meV_per_atom": 66, "magnetic_order": "none"}, "notes_on_the_results": {"notes": ["The parameters are for atoms at rest. Velocities are for the γ ray of 77.3 keV. The splitting has the sign of eQVzz, for the ground level's tabulated quadrupole moment Q of +547 mb (Stone, IAEA, INDC(NDS)-0833, 2021). A site's number counts its element's sites in the structure's order.", "At Au1 the isomer shift comes out as +3.37 mm/s.", "At Au2 the isomer shift comes out as +5.31 mm/s.", "At Au2, a coarser mesh of k-points changes the quadrupole splitting by 0.02 mm/s.", "By Löwdin's projections in the DFT code, Au1's d orbitals hold 9.59 electrons, and dxy + dx²−y² − (dxz + dyz)/2 − dz² is +0.02, with z along the axis of Vzz; Au2's d orbitals hold 9.53 electrons, and dxy + dx²−y² − (dxz + dyz)/2 − dz² is +0.02, with z along the axis of Vzz. These counts move charge from anions to cations, so they compare only between sites with like neighbours, and to about 0.03 electron. A positive imbalance makes Vzz more positive, but uneven p orbitals, which aren't counted, often outweigh it.", "The isomer shift is against a source in Pt, from the density at the nucleus by a straight line that is fitted to the measured shifts of 12 sites. It misses those by nearly a fifth of their range, so the shift isn't given as a value."]}, "run_times": {"this_property": ["r²SCAN single point with electric field gradients (10 atoms, 1,960 k-points): 63 s on 4 vCPUs (Intel Xeon).", "r²SCAN single point with electric field gradients on a coarser k-mesh as a check (10 atoms, 968 k-points): 2.2 min on 4 vCPUs (Intel Xeon).", "r²SCAN single point (10 atoms, 432 k-points): 25 s on 4 vCPUs (AMD EPYC).", "Together these used 15 vCPU-minutes."]}}